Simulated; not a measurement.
{"formula": "ScZrPtZn", "space_group": "Pmmm", "property": "plasma frequency and Fermi velocity", "method": {"name": "r²SCAN", "program": "The DFT code and BoltzTraP2 26.3.1", "known_error": "In our tests on 28 metals, its plasma frequencies missed the measured ones by 13% in the median and were mostly too high, most of all in the magnets Fe and FeSn, at 1.7 and 2.6 times the measured."}, "notes": ["BoltzTraP2 interpolated the bands from 1130 irreducible k-points. The sums over the Fermi surface are at 300 K, without spin–orbit coupling. The plasma frequency is Drude's, unscreened. All electrons are taken to have one mean free path λ, which isn't calculated. Correlations that make electrons heavier are left out."], "structure": {"cell": {"a": 3.396, "b": 4.61, "c": 4.663}, "sites": [["Sc", "1a", 0, 0, 0], ["Zr", "1g", 0, 0.5, 0.5], ["Pt", "1d", 0.5, 0, 0.5], ["Zn", "1f", 0.5, 0.5, 0]], "relaxed_in": "r²SCAN", "starting_structure": "a calculated one from the Alexandria database"}, "values": {"plasma_frequency_eV": 3.83, "rms_fermi_velocity_1e5_m_per_s": 4.32, "resistivity_times_mean_free_path_1e-16_ohm_m2": 15.3, "lowest_plasma_frequency_eV": 3.26, "highest_plasma_frequency_eV": 4.52, "resistivity_times_mean_free_path_along_best_axis_1e-16_ohm_m2": 12.1, "resistivity_times_mean_free_path_along_worst_axis_1e-16_ohm_m2": 18.7}, "ground_state": {"method": "r²SCAN", "program": "dft", "energy_above_hull_meV_per_atom": 71, "magnetic_order": "none"}, "notes_on_the_results": {"notes": ["The plasma frequency is 4.52 eV along a, 3.59 along b and 3.26 along c, with a root mean square of 3.83. On their own k-mesh, these sums have 0.55 states per eV and atom at the Fermi level.", "The resistivity times λ is 12.1 × 10⁻¹⁶ Ω m² along a, 16.7 along b and 18.7 along c, with a harmonic mean of 15.3."]}, "run_times": {"this_property": ["r²SCAN single point with band energies, 4 runs (4 atoms, 588 k-points): from 11 s (bands at 176 k-points) to 18 s (bands at 320 k-points) on 4 vCPUs (AMD EPYC), summing to 60 s.", "r²SCAN single point with band energies (4 atoms, 588 k-points, bands at 1,130 k-points): 8 s on 16 vCPUs (AMD EPYC).", "BoltzTraP2, band interpolation and Boltzmann transport, 3 runs (4 atoms, 5 bands): from 4 s (176 irreducible k-points) to 9 s (1,130 irreducible k-points) on 4 vCPUs (AMD EPYC), summing to 17 s.", "Together these used 7.3 vCPU-minutes."]}}